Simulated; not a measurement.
{"formula": "SrRuF6", "space_group": "P-1", "property": "dielectric response", "method": {"name": "r²SCAN finite displacements for the vibrations and the Born charges, by forces and Berry phases, and HSE06 perturbation theory for the electronic permittivity, at 0 K, in its magnetic order", "program": "dft", "known_error": "In our tests of this method on magnetic insulators in which HSE06 gave a value, most of them with a U, the electronic permittivity was typically 5% from the measured one (12 crystals, whose mean errors reached 10%), and the static one typically 7% (15, many measured at room temperature, whose mean errors reached 21%), but no tested crystal had a moment on a 4d or 5d metal."}, "notes": ["Perturbation theory here doesn't take r²SCAN with spin, so the electronic permittivity is HSE06's, on the same structure.", "The indices and the reflectance, at normal incidence, hold well below the gap and above the vibrations, and the polarisability is by Clausius and Mossotti's relation. A single permittivity is a mean over directions, and the single index and the reflectance follow from the mean electronic permittivity. The principal indices are listed lowest first, and the birefringence is their spread.", "Tensors have x along a and y in the plane of a and b, and a Born tensor is that of the atom at its site's listed position, with a row for each direction of the field. An element's sites are numbered in the structure's order.", "The listed frequencies are harmonic, at Γ and transverse, with each degenerate set given once. Stability away from Γ wasn't calculated.", "The remaining notes are on the crystal's structure and ground state.", "r²SCAN can choose the wrong magnetic order, or give one to a crystal that really has none."], "caution": "Some of these results are doubtful; see the notes after them.", "values": {"static_permittivity": 10.1, "electronic_permittivity": 2.61, "ionic_permittivity": 7.47, "refractive_index": 1.62, "principal_refractive_indices": [1.586, 1.604, 1.66], "birefringence": 0.073, "reflectance_below_the_gap": 0.056, "electronic_polarisability_Å3_per_formula_unit": 8.58, "static_permittivity_tensor": [[10.1, 0.13, -0.6], [0.13, 9.69, -0.02], [-0.6, -0.02, 10.5]], "electronic_permittivity_tensor": [[2.61, 0.08, 0.06], [0.08, 2.59, 0.07], [0.06, 0.07, 2.65]], "born_charges_e": [{"site": "Sr", "mean": 2.73, "tensor": [[2.74, 0.14, -0.03], [-0.02, 2.75, 0.11], [0.13, 0.01, 2.71]]}, {"site": "Ru", "mean": 3.83, "tensor": [[3.91, 0.4, 0.18], [0.58, 3.73, 0.14], [0, 0.22, 3.84]]}, {"site": "F1", "mean": -1.09, "tensor": [[-1.4, -0.74, 0.19], [-0.72, -1.15, 0.19], [0.23, 0.19, -0.71]]}, {"site": "F2", "mean": -1.1, "tensor": [[-0.99, 0.19, -0.57], [0.16, -0.84, 0.31], [-0.63, 0.27, -1.47]]}, {"site": "F3", "mean": -1.1, "tensor": [[-0.93, 0.29, 0.31], [0.28, -1.25, -0.63], [0.33, -0.58, -1.1]]}], "infrared_active_frequencies_cm-1": [91, 97, 122, 218, 232, 241, 261, 274, 322, 537, 539, 589], "permittivity_that_each_adds": [2.38, 2.02, 1.9, 0.06, 0.04, 0.01, 0.06, 0.08, 0.04, 0.27, 0.32, 0.28], "other_optical_frequencies_cm-1": [101, 142, 159, 214, 251, 264, 527, 543, 620], "highest_polar_longitudinal_frequency_cm-1": 684}, "structure": {"cell": {"a": 4.637, "b": 4.672, "c": 4.894, "alpha": 97.51, "beta": 97.85, "gamma": 98.33}, "sites": [["Sr", "1a", 0, 0, 0], ["Ru", "1h", 0.5, 0.5, 0.5], ["F", "2i", 0.1634, 0.2628, 0.573], ["F", "2i", 0.2541, 0.5612, 0.1649], ["F", "2i", 0.4369, 0.8401, 0.7456]], "relaxed_in": "r²SCAN", "starting_structure": "a calculated one, made by putting other elements into a structure from the Materials Project or the Crystallography Open Database and relaxing it with the learned potential PET-OMat"}, "ground_state": {"method": "r²SCAN", "program": "dft", "energy_above_hull_meV_per_atom": 0, "magnetic_order": "antiferromagnetic", "kind_of_order_is_decided_in_this_method": false}, "notes_on_the_results": {"notes": ["Of the 7.47 that the ions add to the mean permittivity, 2.38 comes from the vibration at 91 cm⁻¹ (kinetic energy 71% Sr, 17% F and 12% Ru), 2.02 from that at 97 cm⁻¹ (71% Sr, 15% F and 14% Ru) and 1.90 from that at 122 cm⁻¹ (69% Sr and 21% F). The polar vibrations' mean frequency, weighted by what each adds and taken over inverse squares, is 109 cm⁻¹.", "The lowest optical vibration's kinetic energy is 71% Sr, 17% F and 12% Ru, and the highest one's 100% F.", "Where the gap without exact exchange is narrow or closed, as it is here, HSE06's electronic permittivity can be far off.", "The structure's symmetry forbids piezoelectricity.", "For comparison, the crystal was relaxed again and calculated wholly in PBEsol, with a U of 3.5 eV on Ru. Its volume there is 0.3% larger. Its gap on the k-mesh is then 1.79 eV. That gives a mean electronic permittivity of 2.87 and a static one of 12.9, with the lowest vibration at 75 cm⁻¹. That relaxation, and any run in PBEsol with phonons or Berry phases, count in this record's times, but not in its values.", "The remaining notes are on the crystal's structure and ground state.", "The crystal's relaxation began in space group R-3 with 8 atoms in the primitive cell, and didn't keep that symmetry.", "The magnetic order is undecided, since the lowest states are too close to rank with confidence.", "Without a U, the gap in r²SCAN of a compound with moments on an open d shell can be several times too narrow.", "The ground state leaves out spin–orbit coupling, which is strong on Ru, and can change or remove the moments, and with them the order and any gap."]}, "run_times": {"this_property": ["r²SCAN finite-difference Γ-point phonons with their ground state (16 atoms, 216 k-points, spin-polarised): 19 min on 16 vCPUs (Intel Xeon).", "r²SCAN single point with Berry-phase polarisation, 25 runs (16 atoms, 256 k-points, spin-polarised): 38 s to 1.9 min each on 16 vCPUs, summing to 32 min.", "HSE06 single point (16 atoms, 40 k-points, spin-polarised): 73 s on 16 vCPUs (Intel Xeon).", "HSE06 DFPT permittivity and Born charges with their ground state (16 atoms, 40 k-points, spin-polarised): 20 min on 32 vCPUs (Intel Xeon).", "PBEsol+U single point, 4 runs (16 atoms, spin-polarised): from 8 s (32 k-points, light settings) to 16 s (50 k-points) on 4 vCPUs (AMD EPYC), summing to 48 s.", "PBEsol+U single point (16 atoms, 216 k-points, spin-polarised): 17 s on 16 vCPUs (AMD EPYC).", "PBEsol+U search for the lowest filling of the orbitals, 2 runs (16 atoms, 18 k-points, spin-polarised, light settings): 6 to 55 s each on 4 vCPUs (AMD EPYC).", "PBEsol+U relaxation (16 atoms, 50 k-points, spin-polarised, 7 steps): 18 s on 16 vCPUs (AMD EPYC).", "PBEsol+U single point with band energies, 2 runs (16 atoms, 216 k-points, spin-polarised): 23 s (bands at 56 k-points) and 36 s (bands at 175 k-points) on 16 vCPUs (AMD EPYC).", "PBEsol+U DFPT Γ-point phonons, permittivity and Born charges with their ground state (16 atoms, 90 k-points, further k-points of its own for the field's response, spin-polarised): 10 min on 16 vCPUs (Intel Xeon).", "Together these used 28 vCPU-hours."]}}